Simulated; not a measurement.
{"formula": "Sr3CaRh8", "space_group": "R3m", "property": "magnetic ground state among collinear orders", "method": {"name": "r²SCAN", "program": "dft", "known_error": "On metals with no moment on V to Ni or in an f shell in our tests, it told rightly whether a magnet has a net moment or is an antiferromagnet in 4 of 7, gave moments to 7 of 18 that have no magnetic order, and made weak magnets' moments several times too large. Its competing phases and elements may have used any of our builds. Put on one zero, their energies agreed within 0.13 meV per atom in nine of ten, but about one magnetic run in fifty ended in another state."}, "notes": ["The moments are spins alone, and a site's is that within a sphere whose radius is about 0.4 of its atom's shortest bond.", "A label such as Rh1 counts that element's sites, in the structure's order."], "caution": "Some of these results are doubtful; see the notes after them.", "structure": {"cell": {"a": 5.409, "c": 26.453}, "sites": [["Sr", "3a", 0, 0, 0], ["Sr", "3a", 0, 0, 0.1255], ["Sr", "3a", 0, 0, 0.5006], ["Ca", "3a", 0, 0, 0.6252], ["Rh", "3a", 0, 0, 0.3126], ["Rh", "3a", 0, 0, 0.8128], ["Rh", "9b", 0.1657, 0.8343, 0.8974], ["Rh", "9b", 0.1679, 0.8321, 0.3948]], "relaxed_in": "r²SCAN", "starting_structure": "a calculated one from the Alexandria database"}, "values": {"magnetic_order": "ferromagnetic", "kind_of_order_is_decided_in_this_method": false, "net_moment_μB_per_formula_unit": 2.23, "magnetisation_T": 0.12, "site_moments_μB": {"Rh1": 0.31, "Rh2": 0.3, "Rh3": 0.29, "Rh4": 0.31}, "spin_polarisation_at_fermi_level_percent": -33, "list_of_orders": [{"order": "parallel spins", "energy_meV_per_magnetic_atom": 0}, {"order": "no moments", "energy_meV_per_magnetic_atom": 1.3}]}, "ground_state": {"method": "r²SCAN", "program": "dft", "energy_above_hull_meV_per_atom": 10}, "notes_on_the_results": {"notes": ["By their coarse meshes of k-points, the list's energies can be several meV off.", "The polarisation is averaged over about 0.1 eV, and is negative since it favours the minority spin.", "The magnetic order is undecided, since the lowest states are too close to rank with confidence. One of them has no moments, and the values are for another. DFT often gives a metal weak moments that the real one lacks, so this one's may not be real.", "This is the lowest state found from nine collinear starts. The list's distances and energies, per Rh, are from rougher runs with fewer k-points, on the structure relaxed from parallel spins. With the full k-points, and relaxed only where that promised a gain, the best other state lies 4.0 meV per Rh higher.", "The ground state leaves out spin–orbit coupling, which is strong on Rh, and can change or remove the moments, and with them the order and any gap."]}}